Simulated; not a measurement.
{"formula": "CrF5", "space_group": "P2_1", "property": "effective masses", "method": {"name": "r²SCAN+U+rVV10 without spin–orbit coupling or phonons, as the bare bands' conductivity masses, averaged over each edge's carriers at 300 K", "program": "The DFT code and BoltzTraP2 26.3.1"}, "notes": ["A carrier's mass is the harmonic mean over directions.", "The distance to the next band is the least at one k-point, among the states within 0.1 eV of the edge.", "The moments are held in their order, which a real crystal may have lost at 300 K. Another order, even of nearly the same energy, can halve or double a heavy mass.", "Values are capped at 50 mₑ. A heavier mass is only rough, and the interpolation's noise can make it far too light.", "These masses can depend strongly on the U, and with the same U two codes differed by a quarter in one of our tests. Real carriers in such a crystal may hop as small polarons, which are left out.", "The remaining notes are on the crystal's structure and ground state.", "In our tests on five chlorides and bromides, the gap in r²SCAN with a U was up to 1.5 eV too narrow. We have tested no fluoride, whose gap may be several eV too narrow.", "r²SCAN+U+rVV10 can choose the wrong magnetic order, or give one to a crystal that really has none."], "caution": "Some of these results are doubtful; see the notes after them.", "structure": {"cell": {"a": 5.223, "b": 8.673, "c": 6.75, "beta": 94.22}, "sites": [["Cr", "2a", 0.1818, 0, 0.0557], ["Cr", "2a", 0.2808, 0.4061, 0.5844], ["F", "2a", 0.1506, 0.1325, 0.2385], ["F", "2a", 0.2005, 0.8312, 0.932], ["F", "2a", 0.0213, 0.5873, 0.1196], ["F", "2a", 0.117, 0.405, 0.8346], ["F", "2a", 0.4357, 0.4069, 0.3699], ["F", "2a", 0.4491, 0.0832, 0.9714], ["F", "2a", 0.3912, 0.8907, 0.2601], ["F", "2a", 0.015, 0.9153, 0.5412], ["F", "2a", 0.2855, 0.2123, 0.615], ["F", "2a", 0.317, 0.5985, 0.628]], "relaxed_in": "r²SCAN+U+rVV10 (U = 1 eV on Cr)", "starting_structure": "a guess, made by putting other elements into another crystal's structure, and relaxing or resizing it with learned potentials"}, "values": {"electron_mass_mₑ": 23, "electron_masses_by_direction_mₑ": {"along b": 7.8, "along a": "over 50", "normal to the ab plane": "over 50"}, "electron_density_of_states_mass_mₑ": 16, "effective_density_of_conduction_states_at_300_K_per_cm3": 1.6e+21, "distance_to_the_next_conduction_band_of_its_spin_eV": 0.0, "hole_mass_mₑ": 15, "hole_masses_by_direction_mₑ": {"along a": 4.9, "along b": "over 50", "normal to the ab plane": "over 50"}, "hole_density_of_states_mass_mₑ": 15, "effective_density_of_valence_states_at_300_K_per_cm3": 1.5e+21, "distance_to_the_next_valence_band_of_its_spin_eV": 0.0}, "ground_state": {"method": "r²SCAN+U+rVV10", "program": "dft", "energy_above_hull_meV_per_atom": 0, "magnetic_order": "antiferromagnetic"}, "notes_on_the_results": {"notes": ["Electrons: 7.85 mₑ along b, 200 along a and over 40000 normal to the ab plane, with a harmonic mean of 22.6. Their density-of-states mass, with all bands and valleys, is 16.3 mₑ. At the edge's own wavevector, the next band of its spin lies 0.10 eV higher. Among the states within 0.1 eV of the edge, that vertical distance falls to zero.", "Holes: 4.89 mₑ along a, 680 along b and 1800 normal to the ab plane, with a harmonic mean of 14.5. Their density-of-states mass, with all bands and valleys, is 15.4 mₑ. At the edge's own wavevector, the next band of its spin lies 0.01 eV lower. Among the states within 0.1 eV of the edge, that vertical distance falls to zero.", "The gap of these bands, 1.01 eV, is well under HSE06's, 3.02, but HSE06 can overstate the gaps of such compounds, so either may be the nearer.", "The magnetic cell is twice as large as the crystal's primitive cell. That folds the bands, so the next band can be the same one, brought from another wavevector.", "The remaining notes are on the crystal's structure and ground state.", "The crystal's relaxation moved far from the starting structure."], "on_the_method": {"known_error": "We have no test on magnets or on bands as narrow as its electrons' and holes', whose masses depend strongly on the functional and the U, and whose real carriers often hop as small polarons."}}, "run_times": {"this_property": ["r²SCAN+U+rVV10 single point with band energies, 7 runs (48 atoms, 60 k-points, spin-polarised): from 48 s (bands at 1 k-point) to 6.2 min (bands at 160 k-points) on 16 vCPUs (AMD EPYC), summing to 26 min.", "BoltzTraP2, band interpolation and Boltzmann transport (48 atoms, 24 bands, 138 irreducible k-points): 4 s on 4 vCPUs (AMD EPYC).", "Together these used 7.1 vCPU-hours."]}}